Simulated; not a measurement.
{"molecule": "Hf(NMe2)3(OEt)", "what": "How tris(dimethylamido)(ethoxo)hafnium ionises, takes up an electron and breaks into ions, in the gas", "formula": "C8H23HfN3O", "ligands": {"NMe2": "dimethylamido", "OEt": "ethoxo"}, "about": "Each species is calculated as one molecule in vacuum, in its lowest form found. Molecules are chosen to fill series, and some have never been made.", "series": ["The ions of Hf(NMe2)3X, in the gas", "The ions of Hf(NMe2)ₙ(OEt), in the gas", "The ions of Hf(NMe2)₄₋ₙ(OEt)ₙ, in the gas", "Ions by the loss of NMe2 from Hf(NMe2)3X, in the gas", "Ions by the loss of NMe2 from Hf(NMe2)ₙ(OEt), in the gas", "Ions by the loss of X from Hf(NMe2)3X, in the gas", "Ions by the loss of OEt from Hf(NMe2)ₙ(OEt), in the gas"], "method": {"program": "PySCF 2.15.1, with density fitting. Our own code converges most of its orbitals, by direct minimisation, moves the atoms, and does some of its sums in a faster order.", "structures": "Relaxed in ωB97X-D3(BJ) and def2-TZVP (def2-SVP on C and H past 12 atoms), with core potentials beyond Kr, and with diffuse s and p functions for an anion. Differences of its forces gave the harmonic vibrations. Hirshfeld's charges and spins rest on spherical, spin-restricted Hartree–Fock atoms in their ground configurations, with fractional fillings.", "search": "A neutral's shapes, conformers and spins were searched with the learned potential OrbMol-v2, and then with DFT. Each ion was relaxed in its likely spins, first in def2-SVP, from the neutral's structure, from forms that the potential proposed and, with up to 8 atoms, from stretched and bent ones. NMe2⁺ also started with a hydrogen moved on to the radical's N, O or S. An ion is given in the lowest form that any start reached, even if its bonds changed. Other isomers weren't searched for, and may lie lower.", "energies": "Differences of single points on those structures, with all electrons and scalar relativity (X2C), in x2c-TZVPPall with diffuse s, p and d functions (on H, x2c-TZVPall with a diffuse s). Each electronic state is the lowest found in ωB97X-D3(BJ), and the other methods start from it. Open shells are unrestricted, and so is a singlet where that was found to lower it. The main method is ωB97M-V, whose VV10 term is added after convergence, and B2GP-PLYP is a double hybrid. Each species has the spin that is lowest in ωB97M-V, unless all three other functionals put another lower. PBE0, and r²SCAN more so, tend to spread a hole or an extra electron too widely, which makes such ions too stable. An anion counts only if it holds its electron, in ωB97M-V and at its own structure, since the energy of one that doesn't depends on the basis.", "shared_terms": "Every method's value includes the same spin–orbit shift, from two-component X2C with Boettger's screening, in a split-valence basis, with 30% exact and 70% non-collinear Slater exchange, whose spin part is scaled where a transition metal's spin would otherwise change. In tests that scaling itself lowered a state by up to 0.14 eV (2% of an ionisation energy), and which states had it isn't recorded. The shift can also miss much of a degenerate level's lowering, which matters most in small radicals of heavy metals. Adiabatic values and thresholds are for 0 K, with the same unscaled zero-point energies. Vertical ones have none. An affinity is positive where the anion lies below the neutral.", "neutrals_whose_search_was_refined_in_PBE0-D3(BJ)_in_dft": ["Hf(NMe2)3(OEt)", "Hf(NMe2)2(OEt)", "NMe2", "Hf(NMe2)3", "OEt"]}, "checks_against_measurements": ["On 24 measured vertical ionisation energies of transition metals' compounds (d⁰ and d¹⁰ halides and oxides, metallocenes and two carbonyls), ωB97M-V is off by a mean of 0.22 eV (2.3%), which passes the limit of 5% that was set beforehand, as do its trends. It had no case like this one, so this counts as unchecked.", "On 23 measured adiabatic ionisation energies of transition metals' compounds (small oxides, carbonyls, Cp compounds and three monofluorides), ωB97M-V is off by a mean of 0.22 eV (2.9%), which passes the limit of 5% that was set beforehand, as do its trends. It had no case like this one, so this counts as unchecked.", "On 16 measured thresholds of dissociative ionisation (of halomethanes, three hydrides and three carbonyls), ωB97M-V is off by a mean of 0.25 eV (2.1%), which passes the limit of 3% that was set beforehand, as do its trends. It had no case like this one, so this counts as unchecked.", "Vertical affinities and the other thresholds have no check of their own."], "check_of_the_search": "120 of these molecules, of up to 25 atoms, were drawn at random and calculated again from other starts, with twice the search. Of 63 main-group ones, 59 kept their ionisation energies and adiabatic affinity within 0.05 eV (about 0.5% of an ionisation energy), and in 1 a value changed by over 0.2 eV or only one search found the ion. Of 57 with a transition metal, 54 kept their ionisation energies and adiabatic affinity within 0.05 eV (about 0.5% of an ionisation energy), and in none a value changed by over 0.2 eV or only one search found the ion.", "check_in_a_second_code": "Psi4 1.11 repeated ωB97M-V's single points for 56 small molecules drawn at random, from its own first guess and with no search for the electronic state. Of 99 adiabatic ionisation energies and affinities, 88 agree within 0.02 eV (about 0.2% of an ionisation energy, or 1% of an affinity), and 9 differ by over 0.1 eV. In 8 of those Psi4's total energies are the higher, as they would be if it stopped in a higher state. The median difference is 0.3 meV. ", "doubts": ["Some of these results are doubtful; see the notes after them."], "ionisation": {"vertical_ionisation_energy": {"eV": {"ωB97M-V": 7.71, "PBE0-D3(BJ)": 7.3, "r²SCAN-D4": 6.98, "B2GP-PLYP-D3(BJ)": 7.67}, "agreement": "They agree on its sign, and span 0.73 eV (9% of ωB97M-V's).", "of_which_eV": {"spin–orbit": -0.01}}, "adiabatic_ionisation_energy": {"eV": {"ωB97M-V": 6.99, "PBE0-D3(BJ)": 6.78, "r²SCAN-D4": 6.62, "B2GP-PLYP-D3(BJ)": 6.93}, "agreement": "They agree on its sign, and span 0.37 eV (5% of ωB97M-V's).", "of_which_eV": {"zero-point": 0.01, "spin–orbit": 0.0}}, "the_ion's_relaxation_from_the_neutral's_structure_in_ωB97M-V_eV": -0.74, "the_orbital_that_is_emptied_in_ωB97M-V": {"percent_on": {"N 2p": 70, "H 1s": 18, "Hf 5d": 6}, "rms_radius_Å": 1.7, "without_that_electron_it_is_a": "doublet"}}, "attachment": {"notes": ["At the neutral's structure, Hf(NMe2)3(OEt)⁻ isn't bound in these calculations, so no vertical affinity is given.", "The lowest form found of Hf(NMe2)3(OEt)⁻ doesn't hold its electron in ωB97M-V."]}, "breaking": {"a_threshold_is": "The least energy that an electron has to bring, for two parts at rest in their lowest forms. An ion can appear later than that, since no barrier or rate of breaking is calculated, and attachment happens only at the molecule's resonances, which aren't calculated either. A negative threshold means that the step gives out energy. To break a bond into neutrals or an ion pair, an electron usually has to excite the molecule first, which can take several eV more than the energy given. Only the breaks that are listed were calculated, and another, such as one within a ligand or the loss of H2 or HX, may need less.", "breaks": [{"parts": [{"species": "Hf(NMe2)2(OEt)", "name": "bis(dimethylamido)(ethoxo)hafnium", "spins": {"Hf(NMe2)2(OEt)": "doublet", "Hf(NMe2)2(OEt)⁺": "singlet", "Hf(NMe2)2(OEt)⁻": "singlet"}, "in_ωB97M-V_eV": {"adiabatic ionisation energy": 5.4, "adiabatic electron affinity": 0.2}}, {"species": "NMe2", "name": "dimethylaminyl radical", "spins": {"NMe2": "doublet", "NMe2⁺": "singlet", "NMe2⁻": "singlet"}, "in_ωB97M-V_eV": {"adiabatic ionisation energy, to NMe2⁺ (rearranged)": 5.76, "adiabatic electron affinity": 0.47}, "notes": ["NMe2⁺ has 1 stretched or broken C–H bond (1.97 Å) and 1 new N–H contact at a bonding distance (1.02 Å).", "In the search's def2-SVP, the lowest form with the neutral's bonds is a triplet 3.2 eV higher, which may not be a minimum."]}], "thresholds": [{"bond dissociation energy at 0 K": "Hf(NMe2)3(OEt) → Hf(NMe2)2(OEt) + NMe2", "eV": {"ωB97M-V": 4.1, "PBE0-D3(BJ)": 3.9, "r²SCAN-D4": 3.82, "B2GP-PLYP-D3(BJ)": 4.15}, "agreement": "They agree on its sign, and span 0.33 eV (8% of ωB97M-V's).", "of_which_eV": {"zero-point": -0.11, "spin–orbit": 0.05}}, {"dissociative ionisation": "e⁻ + Hf(NMe2)3(OEt) → Hf(NMe2)2(OEt)⁺ + NMe2 + 2 e⁻", "eV": {"ωB97M-V": 9.51, "PBE0-D3(BJ)": 9.32, "r²SCAN-D4": 9.25, "B2GP-PLYP-D3(BJ)": 9.49}, "agreement": "They agree on its sign, and span 0.26 eV (3% of ωB97M-V's).", "of_which_eV": {"zero-point": -0.04, "spin–orbit": 0.01}, "dissociation_energy_of_Hf(NMe2)3(OEt)⁺_into_these_in_ωB97M-V_eV": 2.51}, {"dissociative ionisation": "e⁻ + Hf(NMe2)3(OEt) → Hf(NMe2)2(OEt) + NMe2⁺ (rearranged) + 2 e⁻", "eV": {"ωB97M-V": 9.86, "PBE0-D3(BJ)": 9.79, "r²SCAN-D4": 9.81, "B2GP-PLYP-D3(BJ)": 9.88}, "agreement": "They agree on its sign, and span 0.09 eV (1% of ωB97M-V's).", "of_which_eV": {"zero-point": 0.04, "spin–orbit": 0.05}, "dissociation_energy_of_Hf(NMe2)3(OEt)⁺_into_these_in_ωB97M-V_eV": 2.87}, {"dissociative attachment": "e⁻ + Hf(NMe2)3(OEt) → Hf(NMe2)2(OEt)⁻ + NMe2", "eV": {"ωB97M-V": 3.9, "PBE0-D3(BJ)": 3.78, "r²SCAN-D4": 3.73, "B2GP-PLYP-D3(BJ)": 3.91}, "agreement": "They agree on its sign, and span 0.18 eV (5% of ωB97M-V's).", "of_which_eV": {"zero-point": -0.18, "spin–orbit": 0.06}}, {"dissociative attachment": "e⁻ + Hf(NMe2)3(OEt) → Hf(NMe2)2(OEt) + NMe2⁻", "eV": {"ωB97M-V": 3.64, "PBE0-D3(BJ)": 3.51, "r²SCAN-D4": 3.42, "B2GP-PLYP-D3(BJ)": 3.69}, "agreement": "They agree on its sign, and span 0.27 eV (7% of ωB97M-V's).", "of_which_eV": {"zero-point": -0.18, "spin–orbit": 0.05}}, {"ion pair": "e⁻ + Hf(NMe2)3(OEt) → Hf(NMe2)2(OEt)⁺ + NMe2⁻ + e⁻", "eV": {"ωB97M-V": 9.04, "PBE0-D3(BJ)": 8.92, "r²SCAN-D4": 8.85, "B2GP-PLYP-D3(BJ)": 9.03}, "agreement": "They agree on its sign, and span 0.19 eV (2% of ωB97M-V's).", "of_which_eV": {"zero-point": -0.12, "spin–orbit": 0.01}}]}, {"parts": [{"species": "Hf(NMe2)3", "name": "tris(dimethylamido)hafnium", "spins": {"Hf(NMe2)3": "doublet", "Hf(NMe2)3⁺": "singlet", "Hf(NMe2)3⁻": "singlet"}, "in_ωB97M-V_eV": {"adiabatic ionisation energy": 5.23, "adiabatic electron affinity": 0.11}}, {"species": "OEt", "name": "ethoxyl radical", "spins": {"OEt": "doublet", "OEt⁺": "singlet", "OEt⁻": "singlet"}, "in_ωB97M-V_eV": {"adiabatic ionisation energy, to OEt⁺ (rearranged)": 6.28, "adiabatic electron affinity": 1.55}, "notes": ["OEt⁺ has 1 stretched or broken C–H bond (1.89 Å) and 1 new O–H contact at a bonding distance (0.98 Å).", "In the search's def2-SVP, the lowest form with the neutral's bonds is a triplet 3.9 eV higher, which may not be a minimum."]}], "thresholds": [{"bond dissociation energy at 0 K": "Hf(NMe2)3(OEt) → Hf(NMe2)3 + OEt", "eV": {"ωB97M-V": 5.29, "PBE0-D3(BJ)": 5.04, "r²SCAN-D4": 5.02, "B2GP-PLYP-D3(BJ)": 5.36}, "agreement": "They agree on its sign, and span 0.34 eV (6% of ωB97M-V's).", "of_which_eV": {"zero-point": -0.14, "spin–orbit": 0.04}}, {"dissociative ionisation": "e⁻ + Hf(NMe2)3(OEt) → Hf(NMe2)3⁺ + OEt + 2 e⁻", "eV": {"ωB97M-V": 10.52, "PBE0-D3(BJ)": 10.28, "r²SCAN-D4": 10.27, "B2GP-PLYP-D3(BJ)": 10.53}, "agreement": "They agree on its sign, and span 0.26 eV (2% of ωB97M-V's).", "of_which_eV": {"zero-point": -0.07, "spin–orbit": 0.01}, "dissociation_energy_of_Hf(NMe2)3(OEt)⁺_into_these_in_ωB97M-V_eV": 3.53}, {"dissociative ionisation": "e⁻ + Hf(NMe2)3(OEt) → Hf(NMe2)3 + OEt⁺ (rearranged) + 2 e⁻", "eV": {"ωB97M-V": 11.57, "PBE0-D3(BJ)": 11.44, "r²SCAN-D4": 11.46, "B2GP-PLYP-D3(BJ)": 11.65}, "agreement": "They agree on its sign, and span 0.21 eV (2% of ωB97M-V's).", "of_which_eV": {"zero-point": -0.03, "spin–orbit": 0.04}, "dissociation_energy_of_Hf(NMe2)3(OEt)⁺_into_these_in_ωB97M-V_eV": 4.58}, {"dissociative attachment": "e⁻ + Hf(NMe2)3(OEt) → Hf(NMe2)3⁻ + OEt", "eV": {"ωB97M-V": 5.18, "PBE0-D3(BJ)": 4.94, "r²SCAN-D4": 4.94, "B2GP-PLYP-D3(BJ)": 5.15}, "agreement": "They agree on its sign, and span 0.24 eV (5% of ωB97M-V's).", "of_which_eV": {"zero-point": -0.24, "spin–orbit": 0.06}}, {"dissociative attachment": "e⁻ + Hf(NMe2)3(OEt) → Hf(NMe2)3 + OEt⁻", "eV": {"ωB97M-V": 3.74, "PBE0-D3(BJ)": 3.58, "r²SCAN-D4": 3.53, "B2GP-PLYP-D3(BJ)": 3.76}, "agreement": "They agree on its sign, and span 0.23 eV (6% of ωB97M-V's).", "of_which_eV": {"zero-point": -0.14, "spin–orbit": 0.04}}, {"ion pair": "e⁻ + Hf(NMe2)3(OEt) → Hf(NMe2)3⁺ + OEt⁻ + e⁻", "eV": {"ωB97M-V": 8.97, "PBE0-D3(BJ)": 8.82, "r²SCAN-D4": 8.77, "B2GP-PLYP-D3(BJ)": 8.92}, "agreement": "They agree on its sign, and span 0.20 eV (2% of ωB97M-V's).", "of_which_eV": {"zero-point": -0.07, "spin–orbit": 0.01}}]}], "notes": ["In ωB97M-V the lowest dissociative ionisation here is e⁻ + Hf(NMe2)3(OEt) → Hf(NMe2)2(OEt)⁺ + NMe2 + 2 e⁻, at 9.51 eV. It's the lowest in the other methods too.", "In ωB97M-V the lowest dissociative attachment here is e⁻ + Hf(NMe2)3(OEt) → Hf(NMe2)2(OEt) + NMe2⁻, at 3.64 eV. It's the lowest in the other methods too."]}, "structures": [{"species": "Hf(NMe2)3(OEt)", "spin": "singlet", "in_ωB97X-D3(BJ)": {"parts": [{"part": "Hf", "count": 1, "Hirshfeld_charge_e": 0.73}, {"part": "NMe2", "count": 3, "distances_Å": {"Hf–N": 2.041}, "Hirshfeld_charge_e": -0.16}, {"part": "OEt", "count": 1, "distances_Å": {"Hf–O": 1.954}, "Hirshfeld_charge_e": -0.23}], "angles_degrees": {"N–Hf–N": [107, 108, 109], "N–Hf–O": [111]}, "zero_point_energy_eV": 8.582, "atoms_Å": "Hf 0.000 0.000 0.000; C 1.052 -2.295 -1.517; N 1.387 -1.444 -0.391; C 2.665 -1.759 0.204; H 0.988 -3.363 -1.229; H 0.065 -2.018 -1.934; H 1.787 -2.213 -2.343; H 2.868 -1.081 1.048; H 3.497 -1.659 -0.522; H 2.695 -2.797 0.592; C 0.257 1.167 2.957; N 0.700 1.081 1.584; C 1.803 1.973 1.281; H -0.079 2.190 3.221; H 1.063 0.895 3.667; H -0.587 0.480 3.127; H 2.702 1.746 1.887; H 2.099 1.879 0.219; H 1.543 3.037 1.451; C -2.953 -0.127 0.558; N -1.742 -0.924 0.545; C -1.973 -2.312 0.880; H -2.732 0.920 0.281; H -3.428 -0.107 1.559; H -3.708 -0.501 -0.162; H -1.028 -2.877 0.844; H -2.684 -2.795 0.178; H -2.394 -2.427 1.899; C 0.952 0.955 -3.618; C -0.047 1.754 -2.791; O -0.282 1.158 -1.548; H 1.909 0.859 -3.079; H 1.145 1.443 -4.586; H 0.570 -0.060 -3.813; H 0.329 2.784 -2.639; H -1.004 1.843 -3.339"}}, {"species": "Hf(NMe2)3(OEt)⁺", "spin": "doublet", "⟨S²⟩_in_ωB97M-V": 0.76, "starts_relaxed": {"by the learned potential": 40, "by DFT": 3}, "in_ωB97X-D3(BJ)": {"parts": [{"part": "Hf", "count": 1, "Hirshfeld_charge_e": 0.78, "Hirshfeld_spin": 0.0}, {"part": "NMe2", "count": 1, "distances_Å": {"Hf–N": 2.013}, "Hirshfeld_charge_e": -0.05, "Hirshfeld_spin": 0.01}, {"part": "NMe2", "count": 1, "distances_Å": {"Hf–N": 2.001}, "Hirshfeld_charge_e": 0.0, "Hirshfeld_spin": 0.07}, {"part": "NMe2", "count": 1, "distances_Å": {"Hf–N": 2.242}, "Hirshfeld_charge_e": 0.4, "Hirshfeld_spin": 0.92}, {"part": "OEt", "count": 1, "distances_Å": {"Hf–O": 1.908}, "Hirshfeld_charge_e": -0.12, "Hirshfeld_spin": 0.0}], "angles_degrees": {"N–Hf–N": [100, 105, 115], "N–Hf–O": [105, 112, 117]}, "zero_point_energy_eV": 8.589, "atoms_Å": "Hf 0.000 0.000 0.000; C 0.820 -2.348 -1.412; N 1.137 -1.653 -0.165; C 2.239 -2.268 0.556; H 0.496 -3.388 -1.228; H -0.011 -1.843 -1.946; H 1.680 -2.371 -2.105; H 2.474 -1.698 1.466; H 3.152 -2.300 -0.065; H 1.997 -3.305 0.850; C 0.788 0.433 2.734; N 0.459 1.196 1.537; C 0.585 2.635 1.699; H 0.127 0.697 3.579; H 1.835 0.587 3.052; H 0.662 -0.654 2.551; H 1.617 2.916 1.972; H 0.325 3.147 0.761; H -0.087 3.005 2.495; C -3.198 0.015 0.364; N -2.007 -0.734 0.680; C -2.205 -1.891 1.516; H -2.960 0.880 -0.269; H -3.681 0.359 1.297; H -3.923 -0.636 -0.157; H -1.261 -2.433 1.661; H -2.953 -2.564 1.059; H -2.611 -1.575 2.495; C 1.112 1.112 -3.519; C -0.269 1.391 -2.953; O -0.358 0.983 -1.595; H 1.884 1.649 -2.946; H 1.171 1.445 -4.567; H 1.339 0.034 -3.492; H -0.503 2.468 -3.001; H -1.045 0.857 -3.528"}}], "notes_on_the_results": {"doubts": ["OEt keeps 1 imaginary mode, of up to 64i cm⁻¹, which pushing the atoms that way didn't remove."]}, "run_times": ["ωB97X-D3(BJ) relaxations of a neutral species, with its vibrations, and its single points in four functionals and with spin–orbit coupling, and its ions at that structure, its Hartree–Fock orbitals and its dipole in small fields, in PySCF, 3 runs (27 to 36 atoms): 2,962 to 4,136 s each on 16 vCPUs (AMD EPYC, Intel Xeon).", "search over the ions' shapes, conformers and spins, with the learned potential OrbMol-v2, 5 runs (8 to 36 atoms): 68 to 483 s each on 4 vCPUs (AMD EPYC, Intel Xeon).", "ωB97X-D3(BJ) relaxations of a cation, with its vibrations, and its single points in four functionals and with spin–orbit coupling, in PySCF, 3 runs (27 to 36 atoms): 1,437 to 8,022 s each on 16 vCPUs (AMD EPYC).", "ωB97X-D3(BJ) relaxations of an anion, in PySCF (36 atoms): 9,125 s on 16 vCPUs (Intel Xeon).", "ωB97X-D3(BJ) relaxations of an anion, with its vibrations, and its single points in four functionals and with spin–orbit coupling, in PySCF, 2 runs (27 to 28 atoms): 2,866 to 4,882 s each on 16 vCPUs (AMD EPYC).", "ωB97X-D3(BJ) relaxations of a neutral species, with its vibrations, and its single points in four functionals and with spin–orbit coupling, and its ions at that structure, its Hartree–Fock orbitals and its dipole in small fields, in PySCF, 2 runs (8 to 9 atoms): 333 to 363 s each on 4 vCPUs (AMD EPYC).", "ωB97X-D3(BJ) relaxations of a cation, with its vibrations, and its single points in four functionals and with spin–orbit coupling, in PySCF, 2 runs (8 to 9 atoms): 185 to 271 s each on 4 vCPUs (AMD EPYC, Intel Xeon).", "ωB97X-D3(BJ) relaxations of an anion, with its vibrations, and its single points in four functionals and with spin–orbit coupling, in PySCF, 2 runs (8 to 9 atoms): 236 to 289 s each on 4 vCPUs (AMD EPYC)."]}